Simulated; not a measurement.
{"formula": "LiCl", "space_group": "Fm-3m", "property": "large polarons", "method": {"name": "r²SCAN, by Fröhlich's model and Feynman's solution of it, from the band masses, the Born charges and the vibrations at Γ", "program": "dft", "known_error": "In our tests on six simple semiconductors and halides, the electrons' coupling lay within 20% of the value that follows from measurements in five (listed by Devreese, arXiv:cond-mat/0004497) and was half of it in CuCl (whose measured phonon we took from memory), and holes, edges of d or f bands and compounds of Pb, Bi or Po weren't tested."}, "notes": ["Masses are in electron masses, at the polar phonons' energy from each band edge, and α is the Fröhlich coupling. The model leaves out short-range forces, which can trap a carrier whatever its α.", "The remaining notes are on the crystal's structure and ground state.", "The gap of a halide in r²SCAN is typically 25 to 35% too narrow, by our tests."], "caution": "Some of these results are doubtful; see the notes after them.", "values": {"electron_frohlich_coupling": 3.1, "electron_polaron_binding_meV": 161, "electron_polaron_mass_m_e": 0.91, "hole_frohlich_coupling": 7.64, "hole_polaron_binding_meV": null, "hole_polaron_mass_m_e": null, "mean_longitudinal_polar_phonon_meV": 50}, "structure": {"cell": {"a": 5.113}, "sites": [["Li", "4a", 0, 0, 0], ["Cl", "4b", 0.5, 0.5, 0.5]], "relaxed_in": "r²SCAN", "starting_structure": "a measured one from the Crystallography Open Database"}, "ground_state": {"method": "r²SCAN", "program": "dft", "energy_above_hull_meV_per_atom": 0, "magnetic_order": "none"}, "notes_on_the_results": {"notes": ["ε∞ is 2.83 and ε₀ is 12.3, and 1/ε∞ − 1/ε₀, as a mean over directions, is 0.272. The longitudinal polar modes that screen most lie at about 50 meV.", "Electrons, at Γ: the conductivity mass is 0.47, and α uses ⟨√m⟩² = 0.47. Summed over the polar modes, α is 3.10, and with a mean phonon of 50 meV the length √(ħ/2mω) is 12.7 Å. The polaron is bound by 161 meV, and its mass is 0.91.", "Holes, at Γ: the conductivity mass is 2.0, and α uses ⟨√m⟩² = 2.9, over 3 bands. Summed over the polar modes, α is 7.64, and with a mean phonon of 50 meV the length √(ħ/2mω) is 5.2 Å. The polaron is bound by 451 meV, and its mass is 150. With the band's anisotropy, the coupling is taken to add to the polaron's mass as α = 9.24 would in a round band. The bands' mixing, which is left out, would make the polaron heavier. By direction and band, the masses run from about 0.46 to 26 or more, so one mass stands for them only roughly. The polaron's binding and mass count as no value, since so strongly coupled a carrier may well trap itself and hop, which a large polaron's model doesn't describe."]}, "run_times": {"this_property": ["r²SCAN DFPT Γ-point phonons, permittivity and Born charges with their ground state (2 atoms, 7×7×7 k-mesh, further k-points of its own for the field's response): 6 s on 4 vCPUs (Intel Xeon 6975P-C).", "r²SCAN single point with band energies (2 atoms, 7×7×7 k-mesh, bands at 49 k-points): 5 s on 4 vCPUs (Intel Xeon).", "Together these used 44 vCPU-seconds."]}}